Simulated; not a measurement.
{"series": "Ions by the loss of NH2 from HfCl(NH2)ₙ, in the gas", "what_changes": "the number of NH2 ligands, n", "about": "These values are gathered from the members' own records, and the series may have further members that aren't given here. A pair of members is compared in the methods that have both. The methods disagree on it if two put it in opposite orders, each by more than any stated margin, and it's otherwise too close to tell if one is within that margin. Signs are counted likewise. A percentage is null where the mean size is within the margin. Agreement between methods doesn't show that they're right.", "quantities": [{"quantity": "the threshold at 0 K of dissociative attachment, with the electron on what is lost, in eV", "methods_and_checks": ["A threshold is the least energy that an electron has to bring for the parts at rest, with no barrier or resonance calculated, and a negative one means that the step gives out energy. Single points in PySCF, in a triple-zeta basis with diffuse functions (quadruple zeta for CCSD(T)), on ωB97X-D3(BJ) structures, with a shared spin–orbit shift and, unless the value is vertical, zero-point energy. A member may never have been made. Each ion has the lowest form that any start reached. Other isomers weren't searched for, and may lie lower. Thresholds of attachment aren't checked against measurements."], "members": [{"member": "e⁻ + HfCl(NH2) → HfCl + NH2⁻", "note": "In the reference determinant of B2GP-PLYP-D3(BJ), HfCl is a mixture of spins (⟨S²⟩ is 0.90, against 0.75 for a pure doublet), which makes B2GP-PLYP-D3(BJ) less sure.", "ωB97M-V": 3.87, "PBE0-D3(BJ)": 3.98, "r²SCAN-D4": 4.01, "B2GP-PLYP-D3(BJ)": 3.95, "CCSD(T)": 3.85}, {"member": "e⁻ + HfCl(NH2)2 → HfCl(NH2) + NH2⁻", "ωB97M-V": 3.69, "PBE0-D3(BJ)": 3.94, "r²SCAN-D4": 4.04, "B2GP-PLYP-D3(BJ)": 3.79, "CCSD(T)": 3.58}, {"member": "e⁻ + HfCl(NH2)3 → HfCl(NH2)2 + NH2⁻", "ωB97M-V": 3.98, "PBE0-D3(BJ)": 3.94, "r²SCAN-D4": 3.89, "B2GP-PLYP-D3(BJ)": 3.99, "CCSD(T)": 3.87}], "agreement": {"margin": 0.05, "all methods": {"on_each_member's_sign": {"agree": 3, "disagree": 0}, "on_each_pair's_order": {"agree": 0, "disagree": 2, "too_close_to_tell": 1}}, "PBE0-D3(BJ) against ωB97M-V": {"on_each_member's_sign": {"agree": 3, "disagree": 0}, "on_each_pair's_order": {"agree": 0, "disagree": 0, "too_close_to_tell": 3}, "mean_difference": 0.107, "mean_absolute_difference_as_percent_of_the_mean_size": 3.5, "mean_absolute_difference_in_changes_between_members_as_percent_of_their_mean_size": 100.0}, "r²SCAN-D4 against ωB97M-V": {"on_each_member's_sign": {"agree": 3, "disagree": 0}, "on_each_pair's_order": {"agree": 0, "disagree": 2, "too_close_to_tell": 1}, "mean_difference": 0.133, "mean_absolute_difference_as_percent_of_the_mean_size": 5.0, "mean_absolute_difference_in_changes_between_members_as_percent_of_their_mean_size": 151.7}, "B2GP-PLYP-D3(BJ) against ωB97M-V": {"on_each_member's_sign": {"agree": 3, "disagree": 0}, "on_each_pair's_order": {"agree": 2, "disagree": 0, "too_close_to_tell": 1}, "mean_difference": 0.0633, "mean_absolute_difference_as_percent_of_the_mean_size": 1.6, "mean_absolute_difference_in_changes_between_members_as_percent_of_their_mean_size": 31.0}, "CCSD(T) against ωB97M-V": {"on_each_member's_sign": {"agree": 3, "disagree": 0}, "on_each_pair's_order": {"agree": 2, "disagree": 0, "too_close_to_tell": 1}, "mean_difference": -0.08, "mean_absolute_difference_as_percent_of_the_mean_size": 2.1, "mean_absolute_difference_in_changes_between_members_as_percent_of_their_mean_size": 31.0}}}, {"quantity": "the threshold at 0 K of dissociative ionisation, in eV", "methods_and_checks": ["A threshold is the least energy that an electron has to bring for the parts at rest, with no barrier or resonance calculated, and a negative one means that the step gives out energy. Single points in PySCF, in a triple-zeta basis with diffuse functions (quadruple zeta for CCSD(T)), on ωB97X-D3(BJ) structures, with a shared spin–orbit shift and, unless the value is vertical, zero-point energy. A member may never have been made. Each ion has the lowest form that any start reached. Other isomers weren't searched for, and may lie lower. The check that follows covers only the members that are marked as within it. On 16 measured thresholds of dissociative ionisation (of halomethanes, three hydrides and three carbonyls), ωB97M-V is off by a mean of 0.25 eV (2.1%), which passes the limit of 3% that was set beforehand, as do its trends."], "members": [{"member": "e⁻ + HfCl(NH2) → HfCl⁺ + NH2 + 2 e⁻", "note": "In ωB97M-V, HfCl⁺ is a mixture of spins (⟨S²⟩ is 0.39, against 0.00 for a pure singlet), and no energy is corrected for that.", "ωB97M-V": 11.53, "PBE0-D3(BJ)": 11.44, "r²SCAN-D4": 11.37, "B2GP-PLYP-D3(BJ)": 11.57, "CCSD(T)": 11.65}, {"member": "e⁻ + HfCl(NH2)2 → HfCl(NH2)⁺ + NH2 + 2 e⁻", "ωB97M-V": 11.36, "PBE0-D3(BJ)": 11.23, "r²SCAN-D4": 11.26, "B2GP-PLYP-D3(BJ)": 11.3, "CCSD(T)": 11.38}, {"member": "e⁻ + HfCl(NH2)3 → HfCl(NH2)2⁺ + NH2 + 2 e⁻", "ωB97M-V": 11.07, "PBE0-D3(BJ)": 10.91, "r²SCAN-D4": 10.89, "B2GP-PLYP-D3(BJ)": 11.06, "CCSD(T)": 11.07}], "agreement": {"margin": 0.05, "all methods": {"on_each_member's_sign": {"agree": 3, "disagree": 0}, "on_each_pair's_order": {"agree": 3, "disagree": 0}}, "PBE0-D3(BJ) against ωB97M-V": {"on_each_member's_sign": {"agree": 3, "disagree": 0}, "on_each_pair's_order": {"agree": 3, "disagree": 0}, "mean_difference": -0.127, "mean_absolute_difference_as_percent_of_the_mean_size": 1.1, "mean_absolute_difference_in_changes_between_members_as_percent_of_their_mean_size": 15.2}, "r²SCAN-D4 against ωB97M-V": {"on_each_member's_sign": {"agree": 3, "disagree": 0}, "on_each_pair's_order": {"agree": 3, "disagree": 0}, "mean_difference": -0.147, "mean_absolute_difference_as_percent_of_the_mean_size": 1.3, "mean_absolute_difference_in_changes_between_members_as_percent_of_their_mean_size": 17.4}, "B2GP-PLYP-D3(BJ) against ωB97M-V": {"on_each_member's_sign": {"agree": 3, "disagree": 0}, "on_each_pair's_order": {"agree": 3, "disagree": 0}, "mean_difference": -0.01, "mean_absolute_difference_as_percent_of_the_mean_size": 0.3, "mean_absolute_difference_in_changes_between_members_as_percent_of_their_mean_size": 21.7}, "CCSD(T) against ωB97M-V": {"on_each_member's_sign": {"agree": 3, "disagree": 0}, "on_each_pair's_order": {"agree": 3, "disagree": 0}, "mean_difference": 0.0467, "mean_absolute_difference_as_percent_of_the_mean_size": 0.4, "mean_absolute_difference_in_changes_between_members_as_percent_of_their_mean_size": 26.1}}}, {"quantity": "the threshold at 0 K of dissociative attachment, with the electron on what remains, in eV", "methods_and_checks": ["A threshold is the least energy that an electron has to bring for the parts at rest, with no barrier or resonance calculated, and a negative one means that the step gives out energy. Single points in PySCF, in a triple-zeta basis with diffuse functions (quadruple zeta for CCSD(T)), on ωB97X-D3(BJ) structures, with a shared spin–orbit shift and, unless the value is vertical, zero-point energy. A member may never have been made. Each ion has the lowest form that any start reached. Other isomers weren't searched for, and may lie lower. Thresholds of attachment aren't checked against measurements."], "members": [{"member": "e⁻ + HfCl(NH2) → HfCl⁻ + NH2", "ωB97M-V": 4.22, "PBE0-D3(BJ)": 4.01, "r²SCAN-D4": 3.95, "B2GP-PLYP-D3(BJ)": 4.24, "CCSD(T)": 4.19}, {"member": "e⁻ + HfCl(NH2)2 → HfCl(NH2)⁻ + NH2", "ωB97M-V": 3.72, "PBE0-D3(BJ)": 3.78, "r²SCAN-D4": 3.87, "B2GP-PLYP-D3(BJ)": 3.74, "CCSD(T)": 3.63}, {"member": "e⁻ + HfCl(NH2)3 → HfCl(NH2)2⁻ + NH2", "ωB97M-V": 4.11, "PBE0-D3(BJ)": 4.01, "r²SCAN-D4": 4.03, "B2GP-PLYP-D3(BJ)": 4.0, "CCSD(T)": 3.85}], "agreement": {"margin": 0.05, "all methods": {"on_each_member's_sign": {"agree": 3, "disagree": 0}, "on_each_pair's_order": {"agree": 2, "disagree": 1}}, "PBE0-D3(BJ) against ωB97M-V": {"on_each_member's_sign": {"agree": 3, "disagree": 0}, "on_each_pair's_order": {"agree": 2, "disagree": 0, "too_close_to_tell": 1}, "mean_difference": -0.0833, "mean_absolute_difference_as_percent_of_the_mean_size": 3.1, "mean_absolute_difference_in_changes_between_members_as_percent_of_their_mean_size": 54.0}, "r²SCAN-D4 against ωB97M-V": {"on_each_member's_sign": {"agree": 3, "disagree": 0}, "on_each_pair's_order": {"agree": 2, "disagree": 1}, "mean_difference": -0.0667, "mean_absolute_difference_as_percent_of_the_mean_size": 4.1, "mean_absolute_difference_in_changes_between_members_as_percent_of_their_mean_size": 84.0}, "B2GP-PLYP-D3(BJ) against ωB97M-V": {"on_each_member's_sign": {"agree": 3, "disagree": 0}, "on_each_pair's_order": {"agree": 3, "disagree": 0}, "mean_difference": -0.0233, "mean_absolute_difference_as_percent_of_the_mean_size": 1.2, "mean_absolute_difference_in_changes_between_members_as_percent_of_their_mean_size": 26.0}, "CCSD(T) against ωB97M-V": {"on_each_member's_sign": {"agree": 3, "disagree": 0}, "on_each_pair's_order": {"agree": 3, "disagree": 0}, "mean_difference": -0.127, "mean_absolute_difference_as_percent_of_the_mean_size": 3.2, "mean_absolute_difference_in_changes_between_members_as_percent_of_their_mean_size": 46.0}}}]}